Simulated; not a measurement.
{"formula": "MoO3", "space_group": "Pnma", "property": "a structure, formation energy and energy above competing phases from up to four learned potentials", "method": {"name": "a look by learned potentials, starting from the crystal as relaxed in r²SCAN+rVV10", "program": "UPET 0.3.1; MACE 0.3.16; ASE 3.30", "run_in": "the learned potential PET-MAD", "as_run": ["Learned potentials relaxed the crystal again, with its symmetry kept, so the structure and all values here come from their relaxations and not from DFT's. They give no moments and no gap. This is PET-MAD's structure."], "in_general": "Up to four learned potentials, and not DFT, relax the crystal, its elements and its likeliest competing phases: PET-MAD 1.6 and PET-OMATPES, which learned r²SCAN, and PET-OMat and MACE-MPA-0, which learned PBE. The first that suits it gives the values. None has dispersion or tells magnetic orders apart. For nine in ten dense, nonmagnetic crystals, volume was within 1% of r²SCAN's, and energy above competing phases within 25 meV per atom. ASE relaxes each structure, and our own scripts compare their energies. A gas is taken as a solid, with a fixed correction to r²SCAN's gas in the potentials that learned that functional.", "caveats": ["This crystal's bonds form no network in three dimensions. If its parts are held together only weakly, the volume can be far off, since the energy then changes little with the gaps between them and no potential has dispersion."]}, "notes": ["potential | learned from | space group | volume (Å³ per atom) | formation energy (eV per atom) | height above the lowest mixture (meV per atom) | height above the formula's lowest other listed structure (meV per atom)", "Fixed settings of the potentials' relaxations of a crystal and its competing phases, unless a run says otherwise: BFGS moves the atoms and the cell together, in steps of up to 0.15 Å, until the forces are under 0.003 eV/Å or ten energies in a row lie within 0.04 meV per atom. It stops after 300 steps, or fewer in a cell of over 20 atoms, and has then settled only if its energy moved by under 2 meV per atom in the last fifth of those steps."], "caution": "Some of these results are doubtful; see the notes after them.", "structure": {"cell": {"a": 13.766, "b": 3.677, "c": 3.907}, "sites": [["Mo", "4c", 0.105, 0.25, 0.0779], ["O", "4c", 0.0889, 0.25, 0.5205], ["O", "4c", 0.2256, 0.25, 0.0345], ["O", "4c", 0.4338, 0.25, 0.4999]], "relaxed_in": "r²SCAN+rVV10", "starting_structure": "a measured one from the Crystallography Open Database"}, "values": {"volume_in_a_learned_potential_at_its_own_relaxed_structure_in_Å³_per_atom": 12.8, "formation_energy_in_a_learned_potential_at_its_own_relaxed_structures_in_eV_per_atom": -2.028, "energy_above_competing_phases_in_a_learned_potential_at_its_own_relaxed_structures_in_meV_per_atom": 31}, "notes_on_the_results": {"notes": ["Learned potentials relaxed the crystal again, with its symmetry kept, so the structure and all values here come from their relaxations and not from DFT's. They give no moments and no gap. This is PET-MAD's structure.", "Relaxed MoO₃: space group Pnma, 16 atoms in the primitive cell, 12.80 Å³ per atom, 4.67 g/cm³", "{\"group\": \"Pnma\", \"cell\": {\"a\": 14.107, \"b\": 3.683, \"c\": 3.941}, \"sites\": [[\"Mo\", \"4c\", 0.1026, 0.25, 0.0797], [\"O\", \"4c\", 0.088, 0.25, 0.5181], [\"O\", \"4c\", 0.2204, 0.25, 0.0329], [\"O\", \"4c\", 0.4353, 0.25, 0.4995]]}", "Neighbours: Mo has 6 O (4 at 1.67 to 1.94 and 2 at 2.22 to 2.38 Å) [MoO₆ octahedron, uneven bonds, angles 73 to 105°]. O1 has 2 Mo at 1.74 and 2.22 Å (168° apart). O2 has 1 Mo at 1.67 Å. O3 has 3 Mo (2 at 1.94 and 1 at 2.38 Å, the nearest two 143° apart). The shortest Mo–Mo distance is 3.49 Å.", "The strongest bonds, judged by their lengths, form layers, and the shortest contact between those is O–O at 2.82 Å.", "PET-MAD | r²SCAN | Pnma | 12.80 | −2.028 | −5 | 31", "PET-OMATPES | r²SCAN | Pnma | 12.88 | −2.040 | −9 | 30", "PET-OMat | PBE | Pnma | 14.66 | not given | not given | 22", "MACE-MPA-0 | PBE | Pnma | 14.70 | not given | not given | 39", "Each potential's energies are on its own scale. It relaxed the elements too, and the listed phases that were likeliest to compete: 5 compounds of other formulas and 4 other structures of this formula. In PET-MAD the energy above these competing phases is 31 meV per atom, which is the height above the lowest other listed structure.", "PET-OMat and MACE-MPA-0 learned the oxides and fluorides of Mo with a Hubbard U and the metal without, so those energies can't be compared. Given the above, the following numbers count as no result, and can be far off. PET-OMat gave a formation energy of −0.671 eV per atom and a height of −16 meV per atom above the lowest mixture. MACE-MPA-0 gave a formation energy of −0.497 eV per atom and a height of 13 meV per atom above the lowest mixture.", "In PET-MAD and PET-OMATPES, the lowest mixture is 97% Mo₉O₂₆ (from the Materials Project, space group P2/c) and 3% elemental O (based on a solid in space group C2/m), by atoms. In PET-OMat, it is 97% Mo₉O₂₆ (from the Materials Project, space group C2/c) and 3% elemental O (based on a solid in space group C2/m), by atoms. In MACE-MPA-0, it is 97% Mo₉O₂₆ (from the Materials Project, space group P2/c) and 3% elemental O (based on a solid in space group Cmmm, relaxed from C2/m), by atoms. In PET-MAD, the formula's lowest other listed structure is MoO₃ (from the Materials Project, space group P2_1/c). In PET-OMATPES, it is MoO₃ (space group P2_1/c). In PET-OMat, it is MoO₃ (space group P2_12_12_1, relaxed from Pnma). In MACE-MPA-0, it is MoO₃ (from the Materials Project, space group Pbcn, relaxed from P2_1/c).", "In PET-OMat and MACE-MPA-0, which learned PBE, the volume is at least 13% larger than in PET-MAD and PET-OMATPES, which learned r²SCAN, where about 2% is usual. This crystal's bonds form no network in three dimensions. If its parts are held together only weakly, the volume can be far off, since the energy then changes little with the gaps between them and no potential has dispersion.", "Relaxing the crystal took 24 steps in PET-MAD, 27 steps in PET-OMATPES (from PET-MAD's result), 35 steps in PET-OMat and 42 steps in MACE-MPA-0."]}, "run_times": {"this_calculation": ["The learned potentials MACE-MPA-0, PET-MAD, PET-OMat and PET-OMATPES, relaxation in each, 13 runs: from 24 s (1 atom) to 7.3 min (140 atoms) on 4 vCPUs (AMD EPYC), summing to 26 min."]}}